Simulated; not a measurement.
{"formula": "AgMg2GaS4", "space_group": "I-42m", "property": "point defect", "of": {"defect": "Si on Ga's site"}, "method": {"name": "r²SCAN supercell at one k-point, searched from several starting structures in PBEsol, corrected for its size, and set against HSE06's band edges", "program": "VASP 6.6.1, with our DFT code for the band edges and the permittivity, and pydefect 0.10.1 for the correction", "known_error": "Twenty donors' levels were 0.15 eV from measured ones on average, but the seven deeper than 0.1 eV were 0.4 off and the worst 1.4; formation energies were 0.5 eV off for Schottky and Frenkel pairs, nearly all in halides, and a like calculation of neutral oxygen vacancies was 0.8 eV off."}, "notes": ["Charges from +1 to −1 were calculated, in a supercell of 48 atoms whose images lie 10.5 Å apart. There, at one mean-value k-point, away from Γ, VASP relaxed eleven defect structures with PBEsol, and then, with r²SCAN, the best at each charge that the defect held. A relaxation stops, often at its first step in the second functional, once it is predicted to gain under 4 meV more in the first or 8 meV in the second, and that gain is counted. One that runs out of steps may have up to 50 meV left. The size correction (after Kumagai and Oba) uses a static permittivity of 7.3.", "The remaining notes are on the crystal's structure and ground state.", "r²SCAN puts Cu's and Ag's filled d levels too high, so such a compound's gap is typically 0.6 to 1.1 eV too narrow, and can close."], "caution": "Some of these results are doubtful; see the notes after them.", "structure": {"cell": {"a": 5.737, "c": 10.749}, "sites": [["Ag", "2a", 0, 0, 0], ["Mg", "4d", 0, 0.5, 0.25], ["Ga", "2b", 0, 0, 0.5], ["S", "8i", 0.2285, 0.2285, 0.3763]], "relaxed_in": "r²SCAN", "starting_structure": "a calculated one from the Alexandria database"}, "values": {"host_band_gap_eV": 3.27, "stable_charges": null, "transition_levels": [{"charges": "+1/0", "above_valence_band_eV": null, "below_conduction_band_eV": null}, {"charges": "0/-1", "above_valence_band_eV": null, "below_conduction_band_eV": null}], "formation_energy_with_fermi_level_at_valence_band_top_eV": {"+1": -0.98, "0": null, "-1": 5.17}, "formation_energy_with_fermi_level_in_mid_gap_eV": 0.65, "growth_for_these_energies": {"favours_the_defect": "most", "chemical_potentials_from_elements_at_0_K_eV": {"Si": -1.66, "Ga": -1.61}, "in_equilibrium_with": ["the phases into which the crystal would decompose, in its place", "elemental Ag", "solid MgS from the Materials Project", "solid AgGaS₂ from the Materials Project", "solid Mg₂SiS₄ from the Materials Project"]}, "unpaired_electrons": {"+1": 0, "0": 1, "-1": 0}}, "ground_state": {"method": "r²SCAN", "program": "our DFT code", "energy_above_hull_meV_per_atom": 12, "magnetic_order": "none"}, "notes_on_the_results": {"notes": ["Aligned by the mean electrostatic potential, HSE06's valence-band top lies 0.54 eV below r²SCAN's, and its conduction-band bottom 0.13 eV above r²SCAN's, whose gap is 2.60 eV with the supercell's settings. Unless it is said below, a deep level stays put while those edges move, so its depth changes by that edge's shift.", "At a charge of +1, it has 4 S at 2.14 Å, where Ga had 4 S at 2.28 Å. At a charge of −1, it has 3 S at 2.24 Å, where Ga had 4 S at 2.28 Å (of which 1 S is now 3.67 Å away), and lies 1.4 Å off the site. At a charge of 0 the defect has the localised electron. 32% of its orbital is on one Si, with 50% in all on four S nearby. The Si's 4 bonds to S, of 2.14 Å, lengthen by between 0.13 and 0.17 Å.", "These energies put the crystal 12 meV per atom above its competing phases of other formulas, which is within the functional's error, so it is taken as level with them, which narrows the chemical potentials' range or fixes them.", "The following capture's numbers are only for information, and aren't settled, since the energy of one of its two charges isn't. At a charge of 0 the defect can capture a hole from the valence-band top, which frees 2.99 eV. The atoms then move, by 2.7 amu^½ Å in mass-weighted distance, and give 0.82 eV to phonons, so the emission peaks at 2.17 eV. Of that relaxation, 0.13 eV is the correction for the cell's size, mostly for the ions' polarisation beyond it. The motion and its forces are only those within the cell. By the forces that set off that motion, the phonons' mean energy is 38 meV, and so the Huang–Rhys factor is 21. That makes the band 0.42 eV wide at half its height in the cold, and 0.52 eV at 300 K. The two states' parabolas cross 1.4 eV up, which is the classical barrier to capture without light. Any error in HSE06's gap passes into these energies.", "At a charge of 0 the electron is loosely trapped. In our tests such ones came out up to 1.1 eV deeper than in HSE06, so that charge's energy and levels aren't settled.", "These numbers aren't settled, and are only for information. The charges that came out stable are +1, 0 and −1. With the Fermi level at the valence-band top, the formation energy came out at 2.00 eV at a charge of 0. A localised carrier's energy is from an orbital of the distorted cell without it, and moves with its band edge from r²SCAN to HSE06. Counted from the valence-band top, the runs put the level (+1/0) at 2.99 eV and the level (0/−1) at 3.17 eV.", "With the Fermi level less than 0.98 eV above the valence-band top its energy is below zero, so it would form until it had pushed the Fermi level back.", "Only the nearest neighbours are listed, so longer bonds may be left out. HSE06 often makes so wide a gap too narrow, by a few tenths of an eV or, in the widest, by over 2 eV, so levels may lie further from one edge or both than is given, and one just inside the true gap may be missed. The edges' error also passes into the formation energies of charged states, and of those with a shallow or localised carrier."]}, "run_times": {"this_property": ["Our DFT code, r²SCAN single point (8 atoms, 75 k-points): 8 s on 4 vCPUs (Intel Xeon Platinum 8488C).", "Our DFT code, HSE06 single point with band energies (8 atoms, 75 k-points, bands at 1 k-point): 30 s on 16 vCPUs (AMD EPYC).", "Our DFT code, r²SCAN single point with band energies (8 atoms, 5×5×5 k-mesh, bands at 4 k-points): 5 s on 4 vCPUs (Intel Xeon 6975P-C).", "Our DFT code, r²SCAN DFPT Γ-point phonons, permittivity and Born charges with their ground state (8 atoms, 5×5×5 k-mesh, further k-points of its own for the field's response): 43 s on 4 vCPUs (AMD EPYC 9R45).", "pydefect, finite-size charge corrections, 18 runs: 2 to 4 s each on 4 vCPUs, summing to 46 s.", "Its runs, timed or not, include those on the perfect crystal, and any on an element, but not those behind its hull of competing phases."]}}